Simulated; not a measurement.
{"formula": "GaNbO4", "space_group": "C2/m", "property": "point defect", "of": {"defect": "W on Nb's site"}, "method": {"name": "HSE06 supercell at one k-point, with the atoms held where r²SCAN left them after a search in PBEsol, and corrected for its size", "program": "VASP 6.6.1, with our DFT code for the band gap and the permittivities, and pydefect 0.10.1 for the correction", "known_error": "Twenty donors' levels were 0.13 eV from measured ones on average, but the eight deeper than 0.1 eV were 0.3 off and the worst 1.2."}, "notes": ["Charges from +1 to −1 were calculated, in a supercell of 72 atoms whose images lie 9.5 Å apart. There, at one mean-value k-point, away from Γ, VASP relaxed nine defect structures with PBEsol, and then, with r²SCAN, the best at each charge that the defect held. A relaxation stops, often at its first step in the second functional, once it is predicted to gain under 4 meV more in the first or 8 meV in the second, and that gain is counted. One that runs out of steps may have up to 50 meV left. The size correction (after Kumagai and Oba) uses a static permittivity of 11.7 to 18.9 by axis.", "Where W has a partly filled d or f shell, its levels are less sure, since its structures and spins are r²SCAN's, and a hybrid too can misplace such a shell.", "Only the nearest neighbours are listed, so longer bonds may be left out.", "In such a compound of Nb, HSE06's gap may be too wide as well as too narrow, and the levels' depths err with it.", "The remaining notes are on the crystal's structure and ground state.", "In a wide-gap oxide of Ti, V, Nb, Ta, Mo or W, the gap in r²SCAN is typically 0 to 15% below the measured edge of absorption, by our tests."], "caution": "Some of these results are doubtful; see the notes after them.", "values": {"host_band_gap_eV": 5.12, "stable_charges": [1, 0], "further_charges_may_be_stable": true, "transition_levels": [{"charges": "+1/0", "above_valence_band_eV": 3.98, "below_conduction_band_eV": 1.14}]}, "structure": {"cell": {"a": 12.491, "b": 3.795, "c": 6.622, "beta": 107.9}, "sites": [["Ga", "4i", 0.1976, 0, 0.316], ["Nb", "4i", 0.1035, 0, 0.7323], ["O", "4i", 0.0543, 0, 0.3649], ["O", "4i", 0.1379, 0, 0.0162], ["O", "4i", 0.259, 0, 0.6454], ["O", "4i", 0.3621, 0, 0.2979]], "relaxed_in": "r²SCAN", "starting_structure": "a measured one from the Crystallography Open Database"}, "ground_state": {"method": "r²SCAN", "program": "our DFT code", "energy_above_hull_meV_per_atom": 0, "magnetic_order": "none"}, "notes_on_the_results": {"notes": ["VASP then ran HSE06 on three of the defect's structures and on the perfect cell, with the atoms held. Those are the states that were stable in r²SCAN or might become so, and the hybrid hasn't tested any other charge. The valence-band top is the perfect cell's highest level, moved by r²SCAN's step from its k-point to the true top, and the gap of 5.1 eV is HSE06's by our DFT code.", "The study in r²SCAN has these doubts. At a charge of −1, but for the move of the conduction-band bottom to HSE06's, electrons are bound hardly more deeply than in the perfect crystal, if at all, and may lie on the host. So that charge isn't counted. Whether a charge more negative than 0 is stable isn't known, since that turns on an energy that this method can't give. The hybrid ran only on its structures, so a level beside a charge of −1 isn't settled here either.", "As the Fermi level rises through the gap, the defect's charge goes from +1 to 0. (+1/0) lies 3.98 eV above the valence-band top and 1.14 eV below the conduction-band bottom. No negative state was found to be stable in the gap (though the crossing (0/−1) lies only 0.20 eV inside the conduction band).", "Counting from the valence-band top, the study from r²SCAN's energies, in the same gap, has (+1/0) at 4.12 eV; (0/−1) at 5.09 eV. Not all of that study's levels are settled.", "At a charge of +1, it has 5 O at 1.76 to 2.10 Å, where Nb had 5 O at 1.80 to 2.19 Å. At a charge of 0, with one unpaired electron and 78% of the atoms' spin on one W, it has 5 O at 1.76 to 2.06 Å, where Nb had 5 O at 1.80 to 2.19 Å.", "At a charge of −1, HSE06 leaves a force of 0.9 eV/Å, net of any in the perfect cell, on an atom of a localised state that misses being stable by 0.20 eV, so that state might gain up to some tenths of an eV by relaxing.", "The remaining notes are on the crystal's structure and ground state.", "The crystal's relaxation began in space group C2 with 12 atoms in the primitive cell, and ended within 0.03 Å of the higher symmetry of space group C2/m."]}, "run_times": {"this_property": ["Our DFT code, r²SCAN single point (12 atoms, 72 k-points): 6 s on 4 vCPUs (AMD EPYC).", "Our DFT code, HSE06 single point with band energies (12 atoms, 36 k-points, bands at 6 k-points): 44 s on 16 vCPUs (AMD EPYC).", "Our DFT code, r²SCAN single point with band energies (12 atoms, 135 k-points, bands at 4 k-points): 9 s on 4 vCPUs (AMD EPYC).", "Our DFT code, r²SCAN DFPT Γ-point phonons, permittivity and Born charges with their ground state (12 atoms, 72 k-points, further k-points of its own for the field's response): 23 s on 16 vCPUs (AMD EPYC).", "pydefect, finite-size charge corrections, 11 runs: 2 to 3 s each on 4 vCPUs (AMD EPYC), summing to 28 s.", "Its runs, timed or not, include those on the perfect crystal, and the semilocal search for the defect's structures."]}}